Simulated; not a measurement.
{"formula": "SmTiO3", "space_group": "Pnma", "property": "surface energy and band edges", "of": {"face": "(0 0 1)", "termination": "2 O, with O at 0.46 Å beneath it as cut"}, "method": {"name": "r²SCAN+U (U = 1.4 eV on Ti) on a slab, with HSE06 for the band edges that are marked so", "program": "our DFT code", "known_error": "Magnets with a gap are untested, and on ten faces of other crystals ionisation energies were on average 0.8 eV too low in r²SCAN and 0.4 eV off in HSE06, and up to 1.7 and 1.1 too low. No slab in those tests had a U."}, "notes": ["The slab was started in the crystal's magnetic order, and no other was tried at the face.", "The band edges are the crystal's own, and leave out the face's states in the gap.", "The moments are sizes, for each element's outermost atoms, however deep those lie. Each is within a sphere whose radius is about 0.4 of its atom's shortest bond, so a change in that bond at the face changes the value by that alone.", "The cut breaks 13.5 Sm–O (2.31 to 2.55 Å) and 9.0 Ti–O (2.03 Å) bonds per nm², for the two new faces together.", "The band edges leave out the 4f levels of Sm, which may really lie in the gap and set the ionisation energy or the affinity.", "The slab is bare and stoichiometric. A learned potential (PET-OMat) chose its cut and starting positions, from which r²SCAN+U relaxed it, with its middle held. A reconstruction may have been missed.", "The remaining notes are on the crystal's structure and ground state.", "Sm is calculated as trivalent, with its 4f electrons held in the core, so their moment and levels are left out. Its PAW file is pslibrary's, regenerated with an added f projector that was set by agreement with VASP.", "Sm's empty 4f level may really lie below the conduction band, and narrow the gap.", "r²SCAN+U can choose the wrong magnetic order, or give one to a crystal that really has none.", "A U can give moments to a compound with one d electron that really has none, as it does the metal SrVO₃, and VO₂, whose ions really pair."], "caution": "Some of these results are doubtful; see the notes after them.", "structure": {"cell": {"a": 5.774, "b": 7.699, "c": 5.422}, "sites": [["Sm", "4c", 0.0712, 0.25, 0.4787], ["Ti", "4a", 0, 0, 0], ["O", "4c", 0.4668, 0.25, 0.6108], ["O", "8d", 0.1937, 0.5524, 0.6955]], "relaxed_in": "r²SCAN+U (U = 1.4 eV on Ti)", "starting_structure": "a calculated one from the Materials Project", "slab": {"atoms": 60, "thickness_A": 16.3, "surface_cell": {"a": 5.77, "b": 7.7, "gamma": 90.0}}}, "values": {"surface_energy_J_per_m2": 1.52, "ionisation_energy_eV": 3.32, "electron_affinity_eV": 2.22, "ionisation_energy_hse06_eV": 3.64, "electron_affinity_hse06_eV": 1.6, "gap_at_face_eV": 0.94, "empty_surface_states_below_conduction_bottom_eV": 0.16, "tensile_surface_stress_averaged_over_directions_N_per_m": 2.1, "outer_atoms_move_out_from_slab_middle_A": {"O": -0.22}, "moment_within_spheres_of_topmost_atoms_μB": {"Ti": 0.51}, "their_moment_within_spheres_in_the_crystal_μB": {"Ti": 0.68}}, "ground_state": {"method": "r²SCAN+U", "program": "our DFT code", "energy_above_hull_meV_per_atom": 0, "magnetic_order_without_4f_moments": "ferromagnetic"}, "notes_on_the_results": {"notes": ["Those differ slightly, which adds to the error of any difference between the runs, and can by itself fail a check.", "In HSE06 the crystal and the slab may have their open shells in different states, so its band edges are less sure.", "In the slab's middle, the orbitals that have a U started from the crystal's own filling. Near its faces they went on from a thinner slab's, which had started from that too. The free atoms were slightly shaken. Some or all of the outer Ti ions ended in another filling than the crystal's. The outer ions' other fillings weren't searched, and one may lie lower.", "The remaining notes are on the crystal's structure and ground state.", "The lowest calculated mixture of competing phases rests on the fitted energy of Ti, with which that metal's compounds are usually off by 0.1 eV for each of its atoms, and seldom by over 0.3. Alloys and other metal-rich compounds of Ti are left out in r²SCAN+U, and one of them might lower the mixture."]}, "run_times": {"this_property": ["The learned potential PET-OMat, first guess at the structure, which DFT may not use (20 atoms): 15 s on 4 vCPUs (AMD EPYC).", "The learned potential PET-OMat, screening and relaxations of candidate slabs, 4 runs: from 86 s (at most 96 atoms, 1 face) to 4.3 min (at most 96 atoms, 12 faces) on 16 vCPUs (AMD EPYC), summing to 9.9 min.", "Our DFT code, r²SCAN+U relaxation in a fixed cell, 10 runs (spin-polarised): from 26 s (20 atoms, 60 k-points, 5 steps) to 3.8 min (60 atoms, 20 k-points, cell with vacuum, 7 steps) on 16 vCPUs (AMD EPYC), summing to 17 min.", "Our DFT code, r²SCAN+U single point, 3 runs (20 atoms, spin-polarised): from 15 s (60 k-points) to 34 s (4×4×4 k-mesh) on 4 vCPUs (AMD EPYC), summing to 65 s.", "Our DFT code, r²SCAN+U single point, 12 runs (spin-polarised): from 17 s (20 atoms, 150 k-points) to 25 min (60 atoms, 100 k-points, cell with vacuum) on 16 vCPUs (AMD EPYC), summing to 36 min.", "Our DFT code, r²SCAN+U single point with band energies, 3 runs (60 atoms, spin-polarised, cell with vacuum): from 2.7 min (12 k-points, bands at 29 k-points) to 4.9 min (30 k-points, bands at 38 k-points) on 16 vCPUs (AMD EPYC), summing to 10 min.", "Our DFT code, r²SCAN+U single point with band energies (20 atoms, 36 k-points, bands at 1 k-point, spin-polarised): 13 s on 4 vCPUs (AMD EPYC).", "Our DFT code, HSE06 single point with band energies (20 atoms, 36 k-points, bands at 1 k-point, spin-polarised): 3.6 min on 16 vCPUs (AMD EPYC).", "Our DFT code, HSE06 single point, 3 runs (40 atoms, spin-polarised, cell with vacuum): from 31 min (6 k-points) to 62 min (9 k-points) on 16 vCPUs (AMD EPYC), summing to 2.2 h.", "Our DFT code, r²SCAN+U single point (60 atoms, 16 k-points, spin-polarised, cell with vacuum): 4.5 min on 32 vCPUs (Intel Xeon).", "Together these used 57 vCPU-hours.", "These runs were for 4 cuts of its faces together."]}}